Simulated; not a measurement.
{"formula": "PbSe", "space_group": "Fm-3m", "property": "surface energy and band edges", "of": {"face": "(2 1 0)", "termination": "PbSe, with PbSe at 1.37 Å beneath it as cut"}, "method": {"name": "r²SCAN+rVV10 on a slab, with HSE06 for the band edges that are marked so", "program": "dft", "known_error": "In our tests on ten faces, ionisation energies were on average 0.4 eV off in HSE06 and 0.8 in r²SCAN, and up to 1.1 and 1.7 too low (MgO), and seven faces' affinities 0.3 and 0.4 eV off on average, and up to 0.9 and 1.2; the surface energy is untested."}, "notes": ["The cut breaks 14.2 Pb–Se (3.07 Å) bonds per nm², for the two new faces together.", "The slab is bare and stoichiometric. A learned potential (PET-OMat) chose its cut and starting positions, from which r²SCAN+rVV10 relaxed it, with its middle held. A reconstruction may have been missed.", "The remaining notes are on the crystal's structure and ground state.", "Without spin–orbit coupling, the gap in r²SCAN+rVV10 of a compound of Pb, Bi or Po can be far wider than the real one, as it is in PbTe and Bi₂Te₃.", "With spin–orbit coupling a gap in r²SCAN+rVV10 is usually too narrow, so it needn't be nearer the real one than the gap without."], "caution": "Some of these results are doubtful; see the notes after them.", "values": {"surface_energy_J_per_m2": 0.45, "ionisation_energy_eV": 4.52, "electron_affinity_eV": 3.96, "ionisation_energy_hse06_eV": 4.59, "electron_affinity_hse06_eV": 3.86, "gap_at_face_eV": 0.57, "tensile_surface_stress_averaged_over_directions_N_per_m": 0.0, "outer_atoms_move_out_from_slab_middle_A": {"Pb": -0.24, "Se": -0.12}}, "measured": ["Measured on PbSe (Fm-3m): electron affinity 4.2 eV."], "structure": {"cell": {"a": 6.14}, "sites": [["Pb", "4a", 0, 0, 0], ["Se", "4b", 0.5, 0.5, 0.5]], "relaxed_in": "r²SCAN+rVV10", "starting_structure": "a measured one from the Crystallography Open Database", "slab": {"atoms": 30, "thickness_A": 20.6, "surface_cell": {"a": 6.14, "b": 7.52, "gamma": 114.1}}}, "ground_state": {"method": "r²SCAN+rVV10", "program": "dft", "energy_above_hull_meV_per_atom": 0, "magnetic_order": "none"}, "notes_on_the_results": {"notes": ["The values leave out spin–orbit coupling, which takes the crystal's gap from 0.57 to 0.00 eV, and can move both band edges. If it inverts the bands, the real face may have states that cross the gap.", "Another cut of this face gives 0.49 J/m².", "The remaining notes are on the crystal's structure and ground state.", "An estimate puts this formula's other structure higher. It rests on a stored DFT result in the DFT code's r²SCAN+rVV10."]}, "run_times": {"this_property": ["The learned potential PET-OMat, screening and relaxations of candidate slabs, 3 runs (at most 128 atoms): from 18 s (1 face) to 55 s (8 faces) on 16 vCPUs, summing to 1.7 min.", "r²SCAN+rVV10 relaxation in a fixed cell (10 atoms, 36 k-points, cell with vacuum, 3 steps): 53 s on 4 vCPUs (AMD EPYC).", "r²SCAN+rVV10 relaxation in a fixed cell, 7 runs (cell with vacuum): from 19 s (14 atoms, 36 k-points, 3 steps) to 21 min (60 atoms, 8 k-points, 5 steps) on 16 vCPUs (AMD EPYC), summing to 35 min.", "r²SCAN+rVV10 single point, 9 runs: from 5 s (2 atoms, 539 k-points) to 1.9 min (22 atoms, 9 k-points, cell with vacuum) on 4 vCPUs (AMD EPYC), summing to 5.0 min.", "r²SCAN+rVV10 single point, 7 runs (cell with vacuum): from 22 s (16 atoms, 28 k-points) to 4.5 min (60 atoms, 15 k-points) on 16 vCPUs, summing to 11 min.", "r²SCAN+rVV10 single point with band energies, 4 runs (cell with vacuum): from 9 s (14 atoms, 49 k-points, bands at 23 k-points) to 8.3 min (60 atoms, 15 k-points, bands at 14 k-points) on 16 vCPUs, summing to 11 min.", "r²SCAN+rVV10 single point with band energies, 2 runs (2 atoms, bands at 1 k-point): 3 s (6×6×6 k-mesh) and 4 s (7×7×7 k-mesh) on 4 vCPUs (AMD EPYC).", "HSE06 single point, 4 runs: from 4 s (2 atoms, 6×6×6 k-mesh) to 5.7 min (22 atoms, 9 k-points, cell with vacuum) on 16 vCPUs, summing to 9.8 min.", "HSE06 single point (44 atoms, 6 k-points, cell with vacuum): 95 min on 32 vCPUs (Intel Xeon).", "Together these used 69 vCPU-hours.", "These runs were for 4 cuts of its faces together."]}}